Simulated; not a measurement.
{"formula": "GdTbO2Br2", "space_group": "P4mm", "property": "relaxed structure and formation energy", "method": {"name": "r²SCAN+rVV10", "program": "our DFT code", "known_error": "On layered crystals in our tests, it missed measured formation enthalpies by 0.08 eV per atom and volumes by 1.9% on average. Its competing phases and elements may have used any of our builds. Put on one zero, their energies agreed within 0.13 meV per atom in nine of ten, but about one magnetic run in fifty ended in another state."}, "notes": ["The hull is built from a list of measured and predicted phases of these elements, in the same method. Most of those were relaxed by a learned potential and then loosely by DFT, which in a few left the potential's cell as it was.", "A label such as Br1 counts that element's sites, in the structure's order.", "Our list of phases has no other structure of this formula, so none was compared.", "Tb is calculated as trivalent, with its 4f electrons held in the core, so their moment and levels are left out. Its PAW file is pslibrary's, regenerated with an added f projector that was set by agreement with VASP.", "Holding 4f in the core leaves false steps in formation energy from one lanthanide to the next. In our tests against measurement, and relative to La₂O₃, the sesquioxides in plain r²SCAN are bound too weakly by 0.4 eV for each Pr, 0.25 for Nd and 0.1 for Sm, and too strongly by up to 0.1 for Tb to Er and 0.2 for Tm. Gd's and Lu's, with 4f in the valence, are 0.15 and 0.2 too weak on that scale. The steps are smaller in alloys. The energy above the hull mostly cancels these steps. A frozen 4f shell overstates the lanthanides' contraction. In our r²SCAN tests against measured cells, insulators' volumes were typically 2% too large with Pr or Nd and 1 to 2% too small with Dy to Tm, against 0.5% too large with Y, La or Lu. Tb's filled 4f level can really lie above the anions' bands, and narrow the gap greatly. Tb₂O₃'s measured optical gap is 3.8 eV (quoted by Gillen et al., arXiv:1208.0503), while in our test HSE06 gave 5.1 with Tb's 4f shell frozen.", "Its gap is called direct or indirect in the zone of the magnetic cell, which is twice as large as the crystal's primitive cell and folds its bands.", "The gap in r²SCAN+rVV10 is usually too narrow, unless a real 4f level lies inside it.", "r²SCAN+rVV10 can choose the wrong magnetic order, or give one to a crystal that really has none."], "structure": {"cell": {"a": 3.862, "c": 8.137}, "sites": [["Gd", "1a", 0, 0, 0], ["Tb", "1b", 0.5, 0.5, 0.2831], ["O", "2c", 0.5, 0, 0.1439], ["Br", "1a", 0, 0, 0.4805], ["Br", "1b", 0.5, 0.5, 0.8033]], "relaxed_in": "r²SCAN+rVV10", "before_relaxation": {"source": "a calculated one from the Open Quantum Materials Database", "space_group": "P4mm", "cell": {"a": 3.857, "c": 8.426}, "sites": [["Gd", "1a", 0, 0, 0], ["Tb", "1b", 0.5, 0.5, 0.2744], ["O", "2c", 0.5, 0, 0.1384], ["Br", "1a", 0, 0, 0.4696], ["Br", "1b", 0.5, 0.5, 0.8049]]}}, "values": {"formation_energy_eV_per_atom": -3.257, "energy_above_hull_meV_per_atom": 1, "band_gap_eV": 4.46, "gap_is_direct": false, "least_direct_gap_eV": 4.48, "density_g_per_cm3": 6.95, "volume_Å3_per_atom": 20.23, "magnetic_order_without_the_4f_moments_of_Tb": "antiferromagnetic", "kind_of_order_is_decided_in_this_method": true, "net_moment_without_the_4f_moments_of_Tb_μB_per_formula_unit": 0.0, "dimensions_of_bonding": 2, "is_polar": true, "nearest_neighbours_Å": {"Tb–O": 2.24, "Gd–O": 2.26, "Gd–Br": 3.17, "Tb–Br": 3.17}, "neighbours": {"Gd": "4 O at 2.26 Å and 4 Br at 3.17 Å [1 more Br at 3.91 Å]", "Tb": "4 O at 2.24 Å and 4 Br at 3.17 Å [1 more Br at 3.90 Å]", "O": "2 Tb at 2.24 Å and 2 Gd at 2.26 Å", "Br1": "4 Tb at 3.17 Å", "Br2": "4 Gd at 3.17 Å"}, "shortest_distances_of_other_pairs_Å": {"Gd–Tb": 3.57, "Gd–Gd": 3.86, "Tb–Tb": 3.86}, "lowest_mixture_of_other_formulas": [{"formula": "GdOBr", "space_group": "P4/nmm", "share_of_atoms": 0.5, "formation_energy_eV_per_atom": -3.216, "structure_is_from": "the Materials Project"}, {"formula": "TbOBr", "space_group": "P4/nmm", "share_of_atoms": 0.5, "formation_energy_eV_per_atom": -3.299, "structure_is_by_analogy": true}], "energy_above_that_mixture_meV_per_atom": 1}, "notes_on_the_results": {"notes": ["DFT reaches this structure both by itself and after a learned potential has taken the relaxation's first steps. No distortion of lower symmetry was looked for, except any that an order of spins or orbitals brings, so the crystal may be unstable against one.", "Through its 4 O and 4 Br, Gd shares faces with 4 Gd, edges with 4 Tb, and corners with 4 Gd. Through its 4 O and 4 Br, Tb shares faces with 4 Tb, edges with 4 Gd, and corners with 4 Tb.", "The strongest bonds, judged by their lengths, form layers, and the shortest contact between those is Br–Br at 3.79 Å.", "The formation energy is relative to ferromagnetic hcp Gd, hcp Tb (taken without spin, though weak 5d moments would lower that metal by about 20 meV per atom in r²SCAN with 4f frozen), O₂ molecules and solid Br₂."]}, "run_times": {"relaxation_and_ground_state": ["The learned potential PET-OMat, first guess at the structure, which DFT may not use (6 atoms): 12 s on 4 vCPUs (AMD EPYC).", "Our DFT code, r²SCAN+rVV10 single point, 9 runs (spin-polarised): from 4 s (6 atoms, 75 k-points, light settings) to 13 s (6 atoms, 72 k-points) on 4 vCPUs, summing to 71 s.", "Our DFT code, r²SCAN+rVV10 relaxation, 3 runs (6 atoms, spin-polarised): from 6 s (72 k-points, 2 steps) to 14 s (72 k-points, 8 steps) on 4 vCPUs (AMD EPYC), summing to 30 s.", "Our DFT code, r²SCAN+rVV10 relaxation, 3 runs (spin-polarised, 2 steps): from 7 s (6 atoms, 294 k-points) to 13 s (12 atoms, 150 k-points) on 16 vCPUs, summing to 27 s.", "Our DFT code, r²SCAN+rVV10 single point with band energies, 2 runs (12 atoms, 150 k-points, spin-polarised): 7 s (bands at 13 k-points) and 9 s (bands at 45 k-points) on 16 vCPUs (AMD EPYC).", "Together these used 19 vCPU-minutes."]}}